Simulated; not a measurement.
{"formula": "ScSn2", "space_group": "Cmmm", "property": "relaxed structure and formation energy", "method": {"name": "r²SCAN", "program": "dft", "known_error": "On alloys and other crystals with few anions or none in our tests, it missed measured formation enthalpies by 0.05 eV per atom and volumes by 1.5% on average. Its competing phases and elements may have used any of our builds. Put on one zero, their energies agreed within 0.13 meV per atom in nine of ten, but about one magnetic run in fifty ended in another state."}, "notes": ["A learned potential took the relaxation's first steps, and DFT finished it. No distortion of lower symmetry was looked for, except any that an order of spins or orbitals brings, so the crystal may be unstable against one.", "The values with spin–orbit coupling rest on a further run, with no atom moved. All the others leave it out.", "The hull is built from a list of measured and predicted phases of these elements, in the same method. Most of those were relaxed by a learned potential and then loosely by DFT, which in a few left the potential's cell as it was.", "In our tests the cohesive energies of 22 transition metals missed by 0.4 eV per atom on average, and a compound carries its elements' errors in proportion.", "The states at the Fermi level are averaged over about 0.1 eV.", "A label such as Sn1 counts that element's sites, in the structure's order.", "The formation energy is relative to hcp Sc (ferromagnetic in r²SCAN, unlike the real metal; the moments lower that metal by about 40 meV per Sc atom) and grey Sn.", "r²SCAN puts grey tin, the reference for Sn, about 0.1 eV per atom too far below white tin, the metal (against the real difference in Mehl et al., arXiv:2010.07168). So a metal's formation energy can be about 0.1 eV too high for each Sn atom, as our fit to measured intermetallics also finds, with a wide scatter. That changes its energy above the hull only where elemental Sn is a competing phase."], "structure": {"cell": {"a": 4.279, "b": 15.718, "c": 4.238}, "sites": [["Sc", "4i", 0, 0.3539, 0], ["Sn", "2a", 0, 0, 0], ["Sn", "2c", 0.5, 0, 0.5], ["Sn", "4j", 0, 0.1856, 0.5]], "relaxed_in": "r²SCAN", "before_relaxation": {"source": "a calculated one from the Alexandria database", "space_group": "Cmmm", "cell": {"a": 4.332, "b": 15.49, "c": 4.283}, "sites": [["Sc", "4i", 0, 0.3532, 0], ["Sn", "2a", 0, 0, 0], ["Sn", "2c", 0.5, 0, 0.5], ["Sn", "4j", 0, 0.183, 0.5]]}}, "values": {"formation_energy_eV_per_atom": -0.429, "energy_above_hull_meV_per_atom": 44, "cohesive_energy_eV_per_atom": 3.95, "band_gap_eV": 0.0, "states_at_fermi_level_per_eV_per_atom": 0.38, "unenhanced_sommerfeld_coefficient_mJ_per_K2_per_mol_of_atoms": 0.91, "density_g_per_cm3": 6.58, "volume_Å3_per_atom": 23.75, "magnetic_order": "none", "formation_energy_with_spin_orbit_eV_per_atom": -0.429, "band_gap_with_spin_orbit_eV": 0.0, "states_at_fermi_level_with_spin_orbit_per_eV_per_atom": 0.39, "dimensions_of_bonding": 3, "is_polar": false, "nearest_neighbours_Å": {"Sn–Sn": 2.95, "Sc–Sn": 3.07}, "neighbours": {"Sc": "10 Sn at 3.07 to 3.39 Å", "Sn1": "8 Sn (4 at 3.01 and 4 at 3.61 Å) and 4 Sc at 3.14 Å [distorted cuboctahedron]", "Sn2": "8 Sn (4 at 3.01 and 4 at 3.62 Å) and 4 Sc at 3.12 Å [distorted cuboctahedron]", "Sn3": "6 Sn (2 at 2.95, 2 at 3.61 and 2 at 3.62 Å) and 6 Sc (4 at 3.07 and 2 at 3.39 Å) [distorted cuboctahedron]"}, "shortest_distances_of_other_pairs_Å": {"Sc–Sc": 3.9}, "lowest_mixture_of_other_formulas": [{"formula": "ScSn", "space_group": "I4_1/amd", "share_of_atoms": 0.667, "formation_energy_eV_per_atom": -0.695, "structure_is_by_analogy": true}, {"formula": "Sn", "share_of_atoms": 0.333}], "energy_above_that_mixture_meV_per_atom": 34}, "notes_on_the_results": {"notes": ["The crystal lies 44 meV per atom above another structure of this formula, a measured one (COD 2003934) in space group I4_1/amd. That structure has a formation energy of −0.473 eV per atom and 23.5 Å³ per atom, and is listed with 12 atoms in its primitive cell. On its own mesh of k-points, that structure's gap is zero in r²SCAN.", "No lower state came from starting with parallel spins."]}, "run_times": {"relaxation_and_ground_state": ["The learned potential PET-MAD, first guess at the structure, which DFT may not use (6 atoms): 13 s on 4 vCPUs (AMD EPYC).", "r²SCAN single point, 5 runs (6 atoms): from 5 s (224 k-points, light settings) to 13 s (72 k-points, spin-polarised) on 4 vCPUs, summing to 38 s.", "r²SCAN relaxation (6 atoms, 280 k-points, 6 steps): 28 s on 4 vCPUs (Intel Xeon).", "r²SCAN relaxation (6 atoms, 672 k-points, 5 steps): 15 s on 16 vCPUs (Intel Xeon).", "r²SCAN single point with band energies (6 atoms, 320 k-points, bands at 286 k-points): 18 s on 16 vCPUs (Intel Xeon).", "r²SCAN single point with density of states (6 atoms, 189 k-points, 1,512-point k-mesh for the density of states): 9 s on 4 vCPUs (AMD EPYC).", "r²SCAN+SOC single point with density of states (6 atoms, 189 k-points, 1,512-point k-mesh for the density of states): 29 s on 16 vCPUs (Intel Xeon).", "Together these used 22 vCPU-minutes."]}}